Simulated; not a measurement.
{"formula": "C14H8O3", "space_group": "P2_12_12", "property": "spin–orbit splittings at the band edges", "method": {"name": "r²SCAN with spin–orbit coupling", "program": "dft", "known_error": "In our tests on 11 semiconductors with no atom heavier than tellurium, r²SCAN's split-off energies were typically 5% under the measured ones (in Carrier and Wei, arXiv:cond-mat/0403409), while its gaps are usually too narrow, and its spin splittings have had only one test against measurement (Sakano et al., arXiv:1205.3005)."}, "notes": ["The bands, and so the gap, were made self-consistent with spin–orbit coupling, with no atom moved.", "Coordinates of k are in the reciprocal axes of the conventional cell.", "The remaining notes are on the crystal's structure and ground state.", "In a crystal of molecules, the gap in r²SCAN+rVV10 was typically 35 to 45% narrower than by G₀W₀ in our tests."], "values": {"r²SCAN_gap_without_the_coupling_eV": 3.2, "r²SCAN_gap_with_the_coupling_eV": 3.2, "valence_top_at": "zone-boundary point k = (0, 0, 0.5)", "conduction_bottom_at": "zone-boundary point k = (0.5, 0.5, 0)", "valence_spin_splitting_meV": 0, "valence_spin_splitting_coefficient_α_eV_Å": "under 0.05", "conduction_spin_splitting_meV": 0}, "structure": {"cell": {"a": 3.75, "b": 17.026, "c": 7.312}, "sites": [["C", "4c", 0.0386, 0.0919, 0.3821], ["C", "4c", 0.0637, 0.0409, 0.2311], ["C", "4c", 0.1025, 0.9297, 0.5627], ["C", "4c", 0.1427, 0.1706, 0.3668], ["C", "4c", 0.1849, 0.6492, 0.944], ["C", "4c", 0.2012, 0.0721, 0.0682], ["C", "4c", 0.2133, 0.6991, 0.794], ["H", "4c", 0.0716, 0.6696, 0.0716], ["H", "4c", 0.1165, 0.2081, 0.4856], ["H", "4c", 0.124, 0.7595, 0.8017], ["H", "4c", 0.2252, 0.0347, 0.9494], ["O", "2a", 0, 0, 0.6402], ["O", "4c", 0.2256, 0.3867, 0.3407]], "relaxed_in": "r²SCAN+rVV10", "starting_structure": "a measured one from the Crystallography Open Database"}, "ground_state": {"method": "r²SCAN+rVV10", "program": "dft", "energy_above_hull_meV_per_atom": 233, "magnetic_order": "none"}, "notes_on_the_results": {"notes": ["Without the coupling, neither edge is a threefold level that lies clear of the other bands, so no split-off energy is given.", "Spins at the valence edge: the band's two branches lie within 1 meV of each other. Near the zone-boundary point k = (0, 0, 0.5) they have no splitting that is linear in k, or one with a coefficient under 0.05 eV Å.", "Spins at the conduction edge: the band's two branches lie within 1 meV of each other. At the zone-boundary point k = (0.5, 0.5, 0) the level is fourfold, or nearly, so no one linear coefficient describes it."]}, "run_times": {"this_property": ["r²SCAN single point (50 atoms, 20 k-points): 29 s on 4 vCPUs (Intel Xeon).", "r²SCAN single point (50 atoms, 100 k-points): 28 s on 16 vCPUs (Intel Xeon).", "r²SCAN single point with band energies, 2 runs (50 atoms, 20 k-points): 8 s (bands at 30 k-points) and 26 s (bands at 47 k-points) on 16 vCPUs.", "r²SCAN+SOC single point with band energies (50 atoms, 20 k-points, with a search for the band edges over many further k-points): 3.4 min on 16 vCPUs (Intel Xeon).", "Together these used 73 vCPU-minutes."]}}